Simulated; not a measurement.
{"formula": "Ra(OH)Cl·2H2O", "space_group": "P4/nmm", "property": "relaxed structure and formation energy", "method": {"name": "r²SCAN+rVV10", "program": "dft", "known_error": "On layered crystals in our tests, it missed measured formation enthalpies by 0.08 eV per atom and volumes by 1.9% on average."}, "notes": ["A learned potential took the relaxation's first steps, and DFT finished it. No distortion of lower symmetry was looked for, except any that an order of spins or orbitals brings, so the crystal may be unstable against one.", "The values with spin–orbit coupling rest on a further run, with no atom moved. All the others leave it out.", "The hull is built from a list of measured and predicted phases of these elements, in the same method. Most of those were relaxed by a learned potential and then loosely by DFT, which in a few left the potential's cell as it was.", "The formation energy leaves out zero-point energy, which matters with so much hydrogen.", "A label such as O1 counts that element's sites, in the structure's order.", "The formation energy is relative to bcc Ra, O₂ molecules, H₂ molecules and Cl₂ molecules.", "Our list of phases has no other structure of this formula, so none was compared.", "Nearly all the compounds of Ra from which the hull is built are copies of like elements' compounds, so a missing competing phase is likelier than usual.", "Radium has no stable isotope, so this crystal is radioactive.", "The gap in r²SCAN+rVV10 is typically 20 to 30% too narrow, by our tests."], "values": {"formation_energy_eV_per_atom": -1.605, "energy_above_hull_meV_per_atom": 0, "cohesive_energy_eV_per_atom": 3.93, "band_gap_eV": 5.28, "gap_is_direct": true, "least_direct_gap_eV": 5.28, "density_g_per_cm3": 4.37, "volume_Å3_per_atom": 11.96, "magnetic_order": "none", "formation_energy_with_spin_orbit_eV_per_atom": -1.604, "band_gap_with_spin_orbit_eV": 5.28, "least_direct_gap_with_spin_orbit_eV": 5.28, "dimensions_of_bonding": 2, "is_polar": false, "nearest_neighbours_Å": {"O–H": 0.96, "Ra–O": 2.83, "Ra–Cl": 3.28}, "neighbours": {"Ra": "4 O at 2.83 Å and 5 Cl (1 at 3.28 and 4 at 3.37 Å)", "O1": "1 H at 0.96 Å", "O2": "2 H at 1.01 Å (108° apart) and 2 Ra at 2.83 Å (Ra–O–Ra 107°)", "H1": "1 O at 0.96 Å, facing 4 O at 2.83 Å (O–H···O 126°, beyond van der Waals contact)", "H2": "1 O at 1.01 Å, facing 1 O at 1.60 Å (O–H···O 168°)", "Cl": "5 Ra (1 at 3.28 and 4 at 3.37 Å)"}, "lowest_mixture_of_other_formulas": [{"formula": "Ra(OH)2·3H2O", "space_group": "Pnma", "share_of_atoms": 0.56, "formation_energy_eV_per_atom": -1.397, "structure_is_by_analogy": true}, {"formula": "RaCl2·2H2O", "space_group": "P2_1/c", "share_of_atoms": 0.36, "formation_energy_eV_per_atom": -1.715, "structure_is_by_analogy": true}, {"formula": "Ra(OH)Cl", "space_group": "Pnma", "share_of_atoms": 0.08, "formation_energy_eV_per_atom": -2.349, "structure_is_by_analogy": true}], "energy_above_that_mixture_meV_per_atom": -17}, "structure": {"origin_choice": 2, "cell": {"a": 4.562, "c": 11.499}, "sites": [["Ra", "2c", 0.25, 0.25, 0.1852], ["O", "2c", 0.25, 0.25, 0.561], ["O", "4f", 0.75, 0.25, 0.3315], ["H", "2c", 0.25, 0.25, 0.4774], ["H", "8i", 0.25, 0.5709, 0.6171], ["Cl", "2c", 0.25, 0.25, 0.9002]], "relaxed_in": "r²SCAN+rVV10", "before_relaxation": {"source": "a guess, made by putting other elements into another crystal's structure, with its cell estimated from like compounds, by learned potentials and a fit to DFT's volumes", "space_group": "P4/nmm", "origin_choice": 2, "cell": {"a": 4.579, "c": 11.739}, "sites": [["Ra", "2c", 0.25, 0.25, 0.1816], ["O", "2c", 0.25, 0.25, 0.5752], ["O", "4f", 0.75, 0.25, 0.3199], ["H", "2c", 0.25, 0.25, 0.4932], ["H", "8i", 0.25, 0.5698, 0.6304], ["Cl", "2c", 0.25, 0.25, 0.9057]]}}, "notes_on_the_results": {"notes": ["Through its 4 O and 5 Cl, Ra shares faces with 4 Ra, edges with 4 Ra, and corners with 4 Ra.", "The strongest bonds, judged by their lengths, form layers and separate OH groups, and the shortest contact between those is O–H at 1.60 Å. Between atoms other than H it is O–O at 2.59 Å.", "The relaxed crystal is itself among the listed phases, one built by analogy with a form of BaO₃H₅Cl.", "No moments survive from a start with parallel spins.", "The band gap is direct, at Γ."]}, "run_times": {"relaxation_and_ground_state": ["The learned potential PET-MAD, first guess at the structure, which DFT may not use (20 atoms): 17 s on 4 vCPUs (Intel Xeon).", "r²SCAN+rVV10 single point, 2 runs (20 atoms): 19 s (32 k-points) and 28 s (36 k-points, spin-polarised) on 4 vCPUs.", "r²SCAN+rVV10 relaxation (20 atoms, 36 k-points, 11 steps): 1.7 min on 4 vCPUs (AMD EPYC).", "r²SCAN+rVV10 relaxation (20 atoms, 192 k-points, 2 steps): 9 s on 16 vCPUs (AMD EPYC).", "r²SCAN+rVV10 single point with band energies (20 atoms, 36 k-points, bands at 40 k-points): 9 s on 16 vCPUs (AMD EPYC).", "r²SCAN+rVV10 single point with band energies (20 atoms, 36 k-points, bands at 7 k-points): 22 s on 4 vCPUs (Intel Xeon).", "r²SCAN+rVV10+SOC single point with band energies (20 atoms, 32 k-points, bands at 8 k-points): 37 s on 16 vCPUs (Intel Xeon).", "Together these used 27 vCPU-minutes."]}}